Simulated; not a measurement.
{"formula": "TiCl2", "space_group": "P-3m1", "property": "relaxed structure and ground state", "method": {"name": "B3LYP", "program": "dft", "in_general": "The crystal is relaxed with density functional theory in a plane-wave PAW code, using B3LYP, a hybrid functional that was fitted to molecules, with a fifth of exact exchange, with spin. DFT starts from a learned potential's guess (PET-MAD or PET-OMat) where that lies near the starting structure, and from the starting structure too where the guess goes far. A few collinear magnetic orders are tried wherever a moment survives, and the relaxation keeps the starting symmetry unless such an order lowers it. All this is at 0 K, for perfectly ordered crystals, without zero-point energy, spin–orbit coupling, a Hubbard U or long-range dispersion forces. Here r²SCAN relaxes each crystal first and searches its magnetic orders. B3LYP then relaxes it again on a coarser k-mesh, and its energy is corrected to the usual mesh by the change that r²SCAN shows between the two. In HSE06, where we tested it, that leaves an error of about 2 meV per atom in an insulator, and up to 20 in a metal. Where both functionals give a crystal no moments and a gap of over 0.15 eV, and r²SCAN shows that the coarser mesh displaces its structure, that is corrected in the same way."}, "caution": "Some of these results are doubtful; see the notes after them.", "structure": {"cell": {"a": 3.79, "c": 10.043}, "sites": [["Ti", "1a", 0, 0, 0], ["Cl", "2d", "1/3", "2/3", 0.1374]], "relaxed_in": "B3LYP", "starting_structure": "a calculated one from the Materials Project", "before_relaxation": {"space_group": "P-3m1", "cell": {"a": 3.527, "c": 6.824}, "sites": [["Ti", "1a", 0, 0, 0], ["Cl", "2d", "1/3", "2/3", 0.2195]]}}, "values": {"volume_Å3_per_atom": 41.64, "density_g_per_cm3": 1.58, "band_gap_eV": 3.03, "least_direct_gap_eV": 3.18, "magnetic_order": "antiferromagnetic", "net_spin_moment_μB_per_formula_unit": 0.0, "largest_atomic_spin_moment_μB": 1.57}, "notes_on_the_results": {"notes": ["Relaxed TiCl₂: space group P-3m1, 3 atoms in the primitive cell, 41.64 Å³ per atom, 1.58 g/cm³", "Neighbours: Ti has 6 Cl at 2.59 Å [TiCl₆ octahedron, angles 86 to 94°]. Cl has 3 Ti at 2.59 Å. The shortest Ti–Ti distance is 3.79 Å.", "The strongest bonds, judged by their lengths, form layers, and the shortest contact between those is Cl–Cl at 7.60 Å.", "DFT ends in this structure both from the starting structure and from a learned potential's guess.", "Formation energy: −1.886 eV per atom, from hcp Ti (space group P6_3/mmc) and Cl₂ molecules.", "Magnetism: undecided, since the states that were compared may fill their orbitals differently. The results here are for the one that ends lowest, which is antiferromagnetic, with no net moment. That doubt is from r²SCAN's search. Spins are opposed in 2/3 of the Ti–Ti pairs at 3.79 Å. The spins form alternating (011) layers, 3.1 Å apart. The moments within atomic spheres, whose radii are about 0.4 of each atom's shortest bond and so grow with it, are Ti ±1.57 μB. r²SCAN searched the magnetic orders from 13 collinear starts, and its best with opposed spins was then relaxed in B3LYP, as were parallel spins. In B3LYP it lies 29 meV per Ti below them.", "This order strains the crystal by up to 1.2% and shifts atoms by up to 0.01 Å, which is averaged out in the structure above.", "r²SCAN had relaxed the crystal to 23.13 Å³ per atom.", "Band gap (B3LYP): 3.03 eV, indirect. The least direct gap is 3.18 eV. That is in the zone of the magnetic cell, which is twice as large as the crystal's primitive cell and folds its bands. On this structure r²SCAN's gap is 1.05 eV, and its least direct gap is 1.16 eV."], "on_the_method": {"caveats": ["Its layers, chains or molecules are all but unbound in this functional, so its volume probably depends on where the relaxation stopped."]}}, "run_times": {"this_calculation": ["r²SCAN single point, 26 runs: from 4 s (3 atoms, 196 k-points, spin-polarised, light settings) to 15 s (6 atoms, 96 k-points, spin-polarised, light settings) on 4 vCPUs, summing to 3.1 min.", "r²SCAN single point (12 atoms, 48 k-points, spin-polarised, light settings): 5 s on 16 vCPUs (AMD EPYC).", "r²SCAN relaxation, 5 runs (3 atoms, spin-polarised): from 6 s (144 k-points, 2 steps) to 24 s (726 k-points, 12 steps) on 4 vCPUs, summing to 64 s.", "r²SCAN relaxation, 4 runs (6 atoms, spin-polarised): from 4 s (135 k-points, 2 steps) to 11 s (135 k-points, 8 steps) on 16 vCPUs (AMD EPYC), summing to 29 s.", "B3LYP single point, 3 runs (spin-polarised): from 7 s (3 atoms, 144 k-points) to 17 s (6 atoms, 36 k-points) on 16 vCPUs, summing to 41 s.", "PBEsol+U single point, 6 runs (spin-polarised): from 3 s (6 atoms, 16 k-points) to 6 s (6 atoms, 15 k-points) on 4 vCPUs (AMD EPYC), summing to 22 s.", "PBEsol+U search for the lowest filling of the orbitals, 3 runs (spin-polarised, light settings): from 3 s (3 atoms, 36 k-points) to 18 s (6 atoms, 15 k-points) on 4 vCPUs (AMD EPYC), summing to 25 s.", "B3LYP single point, 3 runs (spin-polarised): from 12 s (3 atoms, 144 k-points) to 70 s (6 atoms, 72 k-points) on 16 vCPUs (AMD EPYC), summing to 2.2 min.", "B3LYP relaxation, 5 runs (spin-polarised): from 9 s (3 atoms, 72 k-points, 2 steps) to 3.5 min (3 atoms, 144 k-points, 23 steps) on 16 vCPUs, summing to 8.3 min.", "r²SCAN single point with band energies, 2 runs (6 atoms, 160 k-points, spin-polarised): 7 s (bands at 51 k-points) and 42 s (bands at 98 k-points) on 16 vCPUs.", "B3LYP single point with band energies (6 atoms, 36 k-points, bands at 7 k-points, spin-polarised): 30 s on 16 vCPUs (AMD EPYC).", "Together these used 3.8 vCPU-hours."]}}